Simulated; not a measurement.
{"formula": "Rb2SrCd2S4", "space_group": "C2/m", "property": "Bader charges", "method": {"name": "r²SCAN+rVV10, with Bader's analysis of the density", "program": "our DFT code", "known_error": "In our tests on over 100 crystals, our DFT code's and VASP's mean charges of an element differed by 0.01 e in the median, and by about 0.3 e at most, in perchlorates, where our DFT code's match a calculation with all the electrons."}, "notes": ["Sites are numbered by element in the order of the structure's list, and are given only where an element's atoms differ by 0.05 e or more.", "A Bader charge is not an oxidation state: in a salt it's usually smaller, and in an alloy it also counts how the atoms share the space.", "Our own script averages the atoms' charges, and gives any maximum of the density on a bond between two like atoms of a non-metal or metalloid to those atoms.", "The remaining notes are on the crystal's structure and ground state.", "The gap in r²SCAN+rVV10 is typically 20 to 30% too narrow, by our tests."], "values": {"mean_charges_e": {"Rb": 0.82, "Sr": 1.51, "Cd": 0.81, "S": -1.19}, "charges_of_unlike_sites_e": {"S1": -1.11, "S2": -1.27}, "mean_basin_volumes_Å3": {"Rb": 28.7, "Sr": 18.5, "Cd": 19.6, "S": 34.2}}, "structure": {"cell": {"a": 16.087, "b": 4.239, "c": 7.907, "beta": 109.7}, "sites": [["Rb", "4i", 0.1237, 0, 0.543], ["Sr", "2a", 0, 0, 0], ["Cd", "4i", 0.3294, 0, 0.0216], ["S", "4i", 0.2077, 0, 0.18], ["S", "4i", 0.4796, 0, 0.2435]], "relaxed_in": "r²SCAN+rVV10", "starting_structure": "a calculated one from the Alexandria database"}, "ground_state": {"method": "r²SCAN+rVV10", "program": "our DFT code", "energy_above_hull_meV_per_atom": 13, "magnetic_order": "none"}, "run_times": {"this_property": ["Our DFT code, r²SCAN+rVV10 single point with Bader charges (9 atoms, 160 k-points): 44 s on 4 vCPUs (Intel Xeon)."]}}